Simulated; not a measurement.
{"formula": "InSb", "space_group": "F-43m", "property": "a dopant's or impurity's charge states, levels and formation energy", "of": {"defect": "N on Sb's site"}, "series": ["Guests on Sb's site in InSb (F-43m)", "N on Sb's site in different crystals"], "results": {"r²SCAN+rVV10": {"method": {"name": "r²SCAN+rVV10 supercell at one k-point, searched from several starting structures in PBEsol, corrected for its size, and set against HSE06's band edges", "program": "VASP 6.6.1 for the supercells and the alignment of the band edges, and our DFT code for the host's permittivities, gap in HSE06 and competing phases, with our own scripts for the search, the relaxations and the size correction", "known_error": "As it's run here, against 16 measured levels of s and p elements on a site (12 in Si or Ge), this method was 0.09 eV off on average, or 7% of the gap (34% at worst), where guessing mid-gap is 31% off. That passed our mark. It gave no value for 2 more. For impurities of all sorts it missed our pass mark in Ge, since it lacked over a fifth of the levels and it often mistook the change from one guest to another: 29 levels were 24% of the gap off on average, and mostly too high. The tests of the method as it's run here weren't blind: the calculation, and our rules for which values count, were refined after results on those cases had been seen, though nothing was fitted to them. Formation energies were checked only for 8 interstitial 3d metals in Si, and were 0.43 eV (16%) from measured ones on average, and mostly too low.", "formation_energies": "They are VASP's, and aren't shifted to our DFT code's, since no repeat in that code gave one. Only one of the host's elements is set by our DFT code's formation energy of the host. VASP's PAW files here are lighter, and on 247 binary compounds such files' formation energies differed from our DFT code's by 2% on average, but by up to 0.6 eV an ion in oxides."}, "values": {"stable_charges": null, "transition_levels": null, "formation_energy_with_fermi_level_at_valence_band_top_eV": null, "formation_energy_with_fermi_level_in_mid_gap_eV": null}}, "HSE06": {"method": {"name": "HSE06 supercell at one k-point, with the atoms relaxed from where r²SCAN+rVV10 left them after a search in PBEsol, and corrected for its size", "program": "Our DFT code, after the semilocal runs in VASP 6.6.1, with our own scripts for the search, the relaxations and the size correction", "known_error": "As it's run here, against 18 measured levels of s and p elements on a site (13 in Si or Ge), this method was 0.08 eV off on average, or 9% of the gap (36% at worst), and mostly too high, where guessing mid-gap is 32% off. That passed our mark. For impurities of all sorts it missed our pass mark in Ge, since it lacked over a fifth of the levels and it often mistook the change from one guest to another: 30 levels were 24% of the gap off on average, and mostly too high. The tests of the method as it's run here weren't blind: the calculation, and our rules for which values count, were refined after results on those cases had been seen, though nothing was fitted to them."}, "values": {"stable_charges": null, "transition_levels": null}}, "DD-RSH-CAM": {"method": {"name": "DD-RSH-CAM supercell at one k-point, with the atoms relaxed from where r²SCAN+rVV10 left them after a search in PBEsol, and corrected for its size", "program": "Our DFT code, after the semilocal runs in VASP 6.6.1, with our own scripts for the search, the relaxations and the size correction", "known_error": "As it's run here, against 16 measured levels of s and p elements on a site (13 in Si or Ge), this method was 0.10 eV off on average, or 10% of the gap (42% at worst), and mostly too high, where guessing mid-gap is 31% off. That passed our mark. It gave no value for 2 more. For impurities of all sorts it missed our pass mark in Ge, since it lacked over a fifth of the levels and it often mistook the change from one guest to another: 30 levels were 23% of the gap off on average, and mostly too high. The tests of the method as it's run here weren't blind: the calculation, and our rules for which values count, were refined after results on those cases had been seen, though nothing was fitted to them."}, "values": {"stable_charges": null, "transition_levels": null}}}, "agreement": "No functional gave this defect settled charges or levels, so there are none to compare.", "explaining_quantities": {"about": "These are for the first supercell, and the charges that came out stable, except those whose energy is only an estimate. Each functional relaxes from the last one's structure, and stops once it's predicted to gain under 8 meV more (16 in r²SCAN, after its first step), so distances may be a few hundredths of an Å off its own minimum, or still the last one's. One k-point can split bonds that should be equal, by as much as 6% for a soft centre in a narrow gap, and so a splitting of that size doesn't show a real distortion. A guest's move off its site may be false too. Orbitals are Kohn–Sham ones at the supercell's one k-point, which misses the band edges, and count from that functional's own valence-band top with no correction for the cell's charge, so they aren't transition levels. The nearest atoms needn't all be bonded.", "host_band_edges_on_r²SCAN+rVV10's_structure_with_the_mean_potentials_aligned": {"r²SCAN+rVV10": {"valence_band_top_eV": 0.0, "conduction_band_bottom_eV": 0.11}, "HSE06": {"valence_band_top_eV": -0.2, "conduction_band_bottom_eV": 0.16}}, "r²SCAN+rVV10": {"moments_and_shares": "within VASP's atomic spheres", "nearest_atoms_of_the_replaced_atom_Å": {"In": [2.82, 2.82, 2.82, 2.82]}, "by_charge": {"0": {"is_settled": false, "no_atom_moved_in_this_functional": true, "nearest_atoms_Å": {"In": [2.31, 2.31, 2.31, 2.31]}, "guest_off_its_site_Å": 0.0, "largest_move_of_a_host_atom_Å": 0.51, "the_cell's_moment_μB": 0, "highest_filled_orbital": {"eV": -0.12, "percent_on_the_guest": 1}, "lowest_empty_orbital": {"eV": 0.32, "percent_on_the_guest": 12}}}}, "HSE06": {"moments_and_shares": "Hirshfeld's and Voronoi's, in our DFT code", "nearest_atoms_of_the_replaced_atom_Å": {"In": [2.82, 2.82, 2.82, 2.82]}, "by_charge": {"0": {"is_settled": false, "no_atom_moved_in_this_functional": true, "nearest_atoms_Å": {"In": [2.31, 2.31, 2.31, 2.31]}, "guest_off_its_site_Å": 0.0, "largest_move_of_a_host_atom_Å": 0.51, "the_cell's_moment_μB": 0, "highest_filled_orbital": {"eV": -0.18, "percent_on_the_guest": 1}, "lowest_empty_orbital": {"eV": 0.66, "percent_on_the_guest": 10}}}}, "DD-RSH-CAM": {"moments_and_shares": "Hirshfeld's and Voronoi's, in our DFT code", "nearest_atoms_of_the_replaced_atom_Å": {"In": [2.82, 2.82, 2.82, 2.82]}, "by_charge": {"0": {"is_settled": false, "nearest_atoms_Å": {"In": [2.3, 2.3, 2.3, 2.3]}, "guest_off_its_site_Å": 0.0, "largest_move_of_a_host_atom_Å": 0.52, "the_cell's_moment_μB": 0, "highest_filled_orbital": {"eV": -0.15, "percent_on_the_guest": 1}, "lowest_empty_orbital": {"eV": 0.64, "percent_on_the_guest": 10}}}}}, "structure": {"host": {"relaxed_in": "r²SCAN+rVV10", "relaxed_by": "our DFT code", "cell": {"a": 6.521}, "sites": [["In", "4a", 0, 0, 0], ["Sb", "4c", 0.25, 0.25, 0.25]], "starting_structure": "a measured one from the Crystallography Open Database"}, "defect_in_r²SCAN+rVV10": {"supercell_vectors_Å": [[9.781, 0.0, -9.781], [0.0, 9.781, -9.781], [9.781, 9.781, 0.0]], "the_16_nearest_atoms_from_the_guest_by_charge_Å": {"0, not settled": [["In", -1.33, -1.34, -1.33], ["In", 1.34, 1.32, -1.34], ["In", -1.35, 1.32, 1.34], ["In", 1.33, -1.34, 1.33], ["Sb", -3.17, -3.18, -0.01], ["Sb", -3.18, -0.01, -3.18], ["Sb", 0.01, -3.18, 3.17], ["Sb", 3.18, -0.02, 3.18], ["Sb", 3.17, -3.18, 0.0], ["Sb", 0.0, -3.18, -3.18], ["Sb", -0.05, 3.18, 3.18], ["Sb", -3.19, 0.01, 3.18], ["Sb", 3.19, 3.18, -0.04], ["Sb", 0.04, 3.18, -3.19], ["Sb", -3.19, 3.18, 0.03], ["Sb", 3.19, 0.02, -3.19]]}}}, "notes": {"on all the methods": ["Charges from +2 to −4 were calculated, in a supercell of 54 atoms whose images lie 13.8 Å apart. There, at one mean-value k-point, away from Γ, VASP relaxed 24 defect structures with PBEsol, and then, with r²SCAN+rVV10, the best at each charge that the defect held. A relaxation stops, often at its first step in the second functional, once it is predicted to gain under 4 meV more in the first or 8 meV in the second (16 after its first step), and that gain is counted. One that runs out of steps may have up to 50 meV left. The size correction (after Kumagai and Oba) uses a static permittivity of 16.0, from our DFT code's perturbation theory with HSE06. That permittivity may not be converged.", "No sure result came of the search for a distortion that traps a hole at a charge of 0, so a lower state at a charge of +1 may have been missed.", "An electron that might trap itself beside it wasn't sought.", "Only the nearest neighbours are listed, so longer bonds may be left out.", "Every value leaves out spin–orbit coupling.", "The host was relaxed with its symmetry kept. On a coarser k-mesh that both codes took, VASP's gap with the supercell's PAW files differs from our DFT code's in HSE06 by +0.021 eV (+5.8%), and in DD-RSH-CAM by +0.098 eV (+22.5%). The conduction-band bottom is set by our DFT code's gap, so depths below it from VASP's cells would change by as much against VASP's own.", "DD-RSH-CAM's share of exact exchange comes from the electronic permittivity in HSE06, since r²SCAN nearly closes the gap, and wasn't made self-consistent. Fitted to the screening in the random-phase approximation on r²SCAN's bands, its inverse range is 1.12 Å⁻¹.", "Spin–orbit coupling closes the host's gap in r²SCAN, or nearly does, and may invert its bands, so that gap's change may understate how far the edges move.", "The search can miss a lower structure. In the quickest 59 settled defects of a random sample, twelve further random starting structures at each charge that they held lowered the least energy at some Fermi level by over 0.1 eV in 8, in r²SCAN's first supercell, and by up to 1.3 eV (26% of that gap). This record's search had no such random structures.", "These energies are the first supercell's alone, at one k-point. ", "To scale any error here, 0.1 eV is 28% of this crystal's gap in HSE06. The tests and other runs of ours that the methods' notes cite mostly used earlier builds of the programs."], "on r²SCAN+rVV10": ["The band edges are HSE06's, by our DFT code, 0.4 eV apart, with the top placed by VASP. Aligned by the mean electrostatic potential, HSE06's valence-band top lies 0.20 eV below r²SCAN+rVV10's, and its conduction-band bottom 0.05 eV above r²SCAN+rVV10's, whose gap is 0.11 eV with the supercell's settings. Spin–orbit coupling is left out, and may narrow that gap by up to a few tenths of an eV. Unless it is said below, a deep level stays put while those edges move, so its depth changes by that edge's shift.", "The defect's levels aren't settled, since no sure result came of the search for a distortion that traps a hole at the neutral defect.", "What follows is what came out all the same, and none of it is settled. The states that are counted give no level in the gap. But one of the defect's orbitals is on the border between those that move with their band edge and those that don't, which leaves its formation energy unsettled.", "At a charge of 0, it has 4 In at 2.31 Å, where Sb had 4 In at 2.82 Å.", "Formation energy, not settled: 2.65 eV with the Fermi level in mid-gap (2.65 eV at the valence-band top and 2.65 eV at the conduction-band bottom), under the conditions of growth that favour the defect most, with chemical potentials, counted from the elements at 0 K, of −1.03 eV for N and −0.41 eV for Sb, in equilibrium with elemental In and N₂ gas at 1000 K and 1 bar.", "The chemical potentials rest on energies at 0 K in r²SCAN+rVV10, by our DFT code, of the elements, the host and any competing phases, each relaxed within its symmetry and searched for lower magnetic states in small cells. Those phases were picked from lists of known and predicted crystals by earlier calculations and learned potentials' estimates, so one may have been missed. Unmeasured cells that seem to be only the host with a little of the guest weren't counted."], "on HSE06": ["The defect's levels aren't settled, since no sure result came of the search for a distortion that traps a hole at the neutral defect. What follows is what came out all the same, and none of it is settled.", "Our DFT code then relaxed the perfect cell and six of the defect's structures in HSE06, on the same lattice but without dispersion forces. The perfect cell's atoms hardly moved. The valence-band top is the perfect cell's highest level, moved by HSE06's step from its k-point to the true top, and the gap of 0.4 eV is HSE06's by our DFT code. Spin–orbit coupling is left out, and may narrow that gap by up to a few tenths of an eV.", "At each structure's end our DFT code searched for a lower electronic state, with the net spin free. The atoms were held in that search, so it can miss a state that is lower only once they have moved. For the states that count it found none more than 0.03 eV lower.", "The states that are counted give no level in the gap.", "Counting from the valence-band top, the study from r²SCAN+rVV10's energies, in the same gap, has no level in the gap.", "At a charge of 0, it has 4 In at 2.31 Å, where Sb had 4 In at 2.82 Å.", "The defect's own relaxation in HSE06 gained 0.02 eV at +2, 0.00 eV at 0, 0.01 eV at −1, 0.01 eV at −2, 0.02 eV at −3 and 0.02 eV at −4."], "on DD-RSH-CAM": ["The defect's levels aren't settled, since no sure result came of the search for a distortion that traps a hole at the neutral defect. What follows is what came out all the same, and none of it is settled.", "Our DFT code then relaxed the perfect cell and six of the defect's structures in DD-RSH-CAM, on the same lattice but without dispersion forces. The perfect cell's atoms hardly moved. The valence-band top is the perfect cell's highest level, moved by DD-RSH-CAM's step from its k-point to the true top, and the gap of 0.4 eV is DD-RSH-CAM's by our DFT code. Spin–orbit coupling is left out, and may narrow that gap by up to a few tenths of an eV. DD-RSH-CAM's share of exact exchange falls from 100% at short range to 7% at long range, which is the inverse of the crystal's electronic permittivity, and is half way between at 0.4 Å.", "At each structure's end our DFT code searched for a lower electronic state, with the net spin free. The atoms were held in that search, so it can miss a state that is lower only once they have moved. For the states that count it found none more than 0.03 eV lower.", "The states that are counted give no level in the gap.", "Counting from the valence-band top, the study from r²SCAN+rVV10's energies, in HSE06's gap of 0.4 eV, has no level in the gap.", "At a charge of 0, it has 4 In at 2.30 Å, where Sb had 4 In at 2.82 Å.", "The defect's own relaxation in DD-RSH-CAM gained 0.02 eV at +2, 0.01 eV at 0, 0.02 eV at −1, 0.02 eV at −2, 0.03 eV at −3 and 0.01 eV at −4."]}, "run_times": ["HSE06 single point, with a search for lower states, in our DFT code (54 atoms): 668 s on 8 vCPUs (Intel Xeon).", "HSE06 relaxation, with a search for lower states, in our DFT code, 7 runs (54 atoms): 361 to 2,215 s each on 8 vCPUs (AMD EPYC, Intel Xeon).", "HSE06 band edges of the host in our DFT code (2 atoms): 8 s on 16 vCPUs (AMD EPYC).", "DD-RSH-CAM single point, with a search for lower states, in our DFT code (54 atoms): 1,145 s on 8 vCPUs (Intel Xeon).", "DD-RSH-CAM relaxation, with a search for lower states, in our DFT code, 7 runs (54 atoms): 471 to 2,520 s each on 8 vCPUs (AMD EPYC, Intel Xeon).", "DD-RSH-CAM band edges of the host in our DFT code (2 atoms): 21 s on 16 vCPUs (Intel Xeon)."]}